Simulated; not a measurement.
{"formula": "MgPdAu2", "space_group": "I-4m2", "property": "electric field gradients and quadrupole couplings", "method": {"name": "r²SCAN", "program": "our DFT code", "known_error": "These runs use's own PAW data, which differ from the ground state's."}, "notes": ["The gradients are for atoms at rest. Vzz is the tensor's principal value of largest size. A coupling is the size of eQVzz/h, for the isotope's tabulated quadrupole moment Q (Stone, IAEA, INDC(NDS)-0833, 2021). A site's number counts its element's sites in the structure's order.", "Spin–orbit coupling is left out, which can move the gradients at and beside Au. In our tests it moved some heavy elements' by next to nothing, and Bi's in Bi₂Se₃ by over half."], "caution": "Some of these results are doubtful; see the notes after them.", "structure": {"cell": {"a": 4.041, "c": 8.091}, "sites": [["Mg", "2a", 0, 0, 0], ["Pd", "2c", 0, 0.5, 0.25], ["Au", "2b", 0, 0, 0.5], ["Au", "2d", 0, 0.5, 0.75]], "relaxed_in": "r²SCAN", "starting_structure": "a calculated one from the Alexandria database"}, "values": {"sites": {"Mg": {"Vzz_1e21_V_per_m2": -0.39, "asymmetry": 0.0, "isotope": "25Mg", "quadrupole_coupling_size_MHz": 1.9, "highest_NQR_line_MHz": 0.57}, "Pd": {"Vzz_1e21_V_per_m2": 4.27, "asymmetry": 0.0, "isotope": "105Pd", "quadrupole_coupling_size_MHz": 68.1, "highest_NQR_line_MHz": 20.4}, "Au1": {"Vzz_1e21_V_per_m2": -15.7, "asymmetry": 0.0, "Vzz_axis": "along c", "isotope": "197Au", "quadrupole_coupling_size_MHz": 207, "highest_NQR_line_MHz": 104}, "Au2": {"Vzz_1e21_V_per_m2": 12.8, "asymmetry": 0.0, "Vzz_axis": "along c", "isotope": "197Au", "quadrupole_coupling_size_MHz": 169, "highest_NQR_line_MHz": 84.5}}}, "ground_state": {"method": "r²SCAN", "program": "our DFT code", "energy_above_hull_meV_per_atom": 33, "magnetic_order": "none"}, "notes_on_the_results": {"notes": ["By Löwdin's projections in our DFT code, Au1's d orbitals hold 9.80 electrons, and dxy + dx²−y² − (dxz + dyz)/2 − dz² is +0.02, with z along the axis of Vzz; Au2's d orbitals hold 9.78 electrons, and dxy + dx²−y² − (dxz + dyz)/2 − dz² is 0.00, with z along the axis of Vzz. These counts move charge from anions to cations, so they compare only between sites with like neighbours, and to about 0.03 electron. A positive imbalance makes Vzz more positive, but uneven p orbitals, which aren't counted, often outweigh it.", "The gradient at Pd is what is left of large parts that cancel. In our repeats of gradients over 0.3 × 10²¹ V/m² that passed our other checks, our DFT code's and VASP's sizes differed by over a quarter at 3 of 36 sites of Pd.", "The gradient at Au1 and Au2 is less sure than the known error says. Those of linear gold(I) were 11 to 38% too small, and those of square-planar gold(III) up to 1.9 mm/s off, most of all where the measured one is near zero.", "At Mg and Pd, a coarser mesh of k-points may change the gradient by up to a quarter, or by 0.04 × 10²¹ V/m² where it is small.", "The remaining notes are on the crystal's structure and ground state.", "The crystal lies 33 meV per atom above another structure of this formula, one from Alexandria in space group P4/mmm."]}, "run_times": {"this_property": ["Our DFT code, r²SCAN single point with electric field gradients (4 atoms, 16,000 k-points): 4.5 min on 4 vCPUs (Intel Xeon).", "Our DFT code, r²SCAN single point with electric field gradients on a coarser k-mesh as a check (4 atoms, 6,400 k-points): 72 s on 4 vCPUs (Intel Xeon).", "Our DFT code, r²SCAN single point (4 atoms, 3,200 k-points): 67 s on 4 vCPUs (Intel Xeon).", "Together these used 27 vCPU-minutes."]}}